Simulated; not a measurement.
{"formula": "ScNiGe", "space_group": "Pnma", "property": "vacancy", "of": {"defect": "Sc vacancy", "charge": 0}, "method": {"name": "r²SCAN supercell, relaxed in a fixed cell", "program": "dft", "known_error": "In 25 pure metals the vacancy's energy was 0.3 eV from the measured one on average and up to 1.1 eV off; no alloy or metallic compound was checked, and of magnetic compounds only two oxides, whose O vacancies were 0.3 and 0.9 eV too high."}, "notes": ["It is in a supercell of 48 atoms that repeats every 9.6 Å.", "In the compound the chemical potential of Sc is at most its element's, and wherever it is lower, the vacancy costs less by as much."], "caution": "The crystal's structure or ground state is in some doubt; see the notes after the results.", "values": {"formation_energy_with_its_atom_put_in_its_element_eV": 3.73, "the_same_with_no_atom_moved_eV": 3.9, "element_as": "hcp Sc (space group P6_3/mmc, ferromagnetic in r²SCAN, unlike the real metal; the moments lower that metal by about 40 meV per Sc atom)", "change_of_net_moment_muB": 0.0}, "structure": {"cell": {"a": 6.464, "b": 4.064, "c": 7.034}, "sites": [["Sc", "4c", 0.0063, 0.25, 0.2078], ["Ni", "4c", 0.3126, 0.25, 0.9207], ["Ge", "4c", 0.2044, 0.25, 0.5927]], "relaxed_in": "r²SCAN", "starting_structure": "a calculated one from the Materials Project"}, "ground_state": {"method": "r²SCAN", "program": "dft", "energy_above_hull_meV_per_atom": 0, "magnetic_order": "none"}, "notes_on_the_results": {"notes": ["Relaxing moves the nearest atoms: 6 Ni by 0.04 Å outwards on average; 6 Ge by 0.01 to 0.12 Å inwards; 2 Sc by 0.08 Å inwards.", "A learned potential (PET-OMat) gave DFT its first guess, and found no other low minimum by pushing the atoms around this vacancy.", "The remaining notes are on the crystal's structure and ground state.", "Learned potentials relaxed some other structures of this formula and put them higher, and DFT didn't calculate them, so one may still be lower."]}, "run_times": {"this_property": ["The learned potential PET-OMat, relaxations of a supercell with a vacancy (47 atoms, 1 defect position): 29 s on 16 vCPUs (Intel Xeon).", "r²SCAN relaxation in a fixed cell, 2 runs (3×3×3 k-mesh, 4 steps): 47 s (48 atoms) and 88 s (47 atoms) on 16 vCPUs (Intel Xeon).", "r²SCAN single point, 3 runs (47 atoms): from 52 s (3×3×3 k-mesh, spin-polarised) to 94 s (6×6×6 k-mesh) on 16 vCPUs (AMD EPYC), summing to 3.6 min.", "r²SCAN single point, 3 runs: from 38 s (12 atoms, 864 k-points) to 76 s (47 atoms, 3×3×3 k-mesh) on 4 vCPUs, summing to 2.6 min.", "Together these used 1.9 vCPU-hours.", "Its runs, timed or not, include those on the perfect crystal, but not any shared ones behind its element's energy."]}}